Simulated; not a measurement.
{"formula": "Ba2CuAu6Ga", "space_group": "R-3m", "property": "orbital make-up of the electronic states", "method": {"name": "r²SCAN, with Löwdin's projections of the states", "program": "our DFT code", "known_error": "In our tests on 61 crystals, our DFT code and VASP agreed within 0.05 eV on a centre and 1 point on a share nine times in ten, but another choice of orbitals often changes a share by 10 to 60% of itself, and typically moves a centre by 0.1 eV, or by 0.3 for an early metal's d and 0.7 for a metal's p."}, "notes": ["Our DFT code projects the states on free atoms' orbitals, made orthogonal by Löwdin's method, and our own script averages over energy, so counts and shares are approximate.", "A shell's centre is the mean energy of the middle 80% of its filled states, over all its element's atoms, and its marks are the means around their 10% and 90% points. Its count includes its share of the bonds, so a formally empty shell has one too.", "Energies are from the Fermi level, and states are counted down to −12 eV, or −17 for Ba 5p, Ga 4s and Ga 4p. A shell may have gaps between its marks, so its centre is a mean and needn't be a level. Weight in a distant band can pull a mark far out, and the centre too.", "Densities of states are of both spins, and are converged to about 5%, except beside narrow peaks and in dips. Those at the Fermi level are averaged over about 0.1 eV, so beside a steep edge they take in its tail.", "The empty d shell of Ba is projected on for the shares, and not for the counts.", "The d shell of Ba is wide enough to take in part of the neighbours' states, so its weight at the Fermi level can be too high.", "These states are calculated without spin–orbit coupling, which would split Au 5d and Ba 5p."], "caution": "Some of these results are doubtful; see the notes after them.", "structure": {"cell": {"a": 6.858, "c": 17.715}, "sites": [["Ba", "6c", 0, 0, 0.2812], ["Cu", "3a", 0, 0, 0], ["Au", "18h", 0.1396, 0.8604, 0.1086], ["Ga", "3b", 0, 0, 0.5]], "relaxed_in": "r²SCAN", "starting_structure": "a calculated one from the Alexandria database"}, "values": {"filled_shells": {"Ba 5p": {"electrons_per_atom": 6.0, "centre_eV": -14.26, "lower_mark_eV": -14.4, "upper_mark_eV": -14.1}, "Cu 3d": {"electrons_per_atom": 9.8, "centre_eV": -2.79, "lower_mark_eV": -4.8, "upper_mark_eV": -2.1}, "Au 5d": {"electrons_per_atom": 9.8, "centre_eV": -4.63, "lower_mark_eV": -5.9, "upper_mark_eV": -3.3}, "Ga 4s": {"electrons_per_atom": 1.3, "centre_eV": -7.49, "lower_mark_eV": -9.3, "upper_mark_eV": -2.4}, "Ga 4p": {"electrons_per_atom": 2.9, "centre_eV": -3.47, "lower_mark_eV": -6.8, "upper_mark_eV": -0.7}}, "states_at_the_fermi_level_per_eV_per_atom": 0.37, "mean_states_per_eV_per_atom_in_ranges_from_the_fermi_level": {"−1.5 to 0 eV": 0.26, "−0.3 to 0 eV": 0.31, "0 to 0.3 eV": 0.43, "0 to 1.5 eV": 0.49}, "shares_at_the_fermi_level_percent": {"Ba 5d": 28, "Au 5d": 10, "Ga 4p": 9, "Ga 4s": 3, "Cu 3d": 3, "the rest": 46}, "states_at_the_fermi_level_per_eV_per_atom_of_its_element": {"Ba 5d": 0.52, "Cu 3d": 0.12, "Au 5d": 0.063, "Ga 4s": 0.12, "Ga 4p": 0.34}}, "ground_state": {"method": "r²SCAN", "program": "our DFT code", "energy_above_hull_meV_per_atom": 47, "magnetic_order": "none"}, "notes_on_the_results": {"notes": ["Within 1.5 eV of the Fermi level the density of states, per eV and atom and averaged over about 0.1 eV, is highest (0.60) at +1.30 eV. Within 1.5 eV of the Fermi level it is lowest (0.12) at the lower end of that range.", "The rest of the states lies in shells that aren't named, such as most elements' outer s, or in no orbital, as between the atoms. At the Fermi level it is so large that the named shells are a poor description. Most metals' empty p shells aren't projected on, so their neighbours' counts and shares take in part of that weight."]}, "run_times": {"this_property": ["Our DFT code, r²SCAN single point with density of states, 2 runs (10 atoms, 7×7×7 k-mesh, 12×12×12 k-mesh for the density of states): 31 to 35 s each on 16 vCPUs (AMD EPYC).", "Of these, the runs added for the analysis of the shells (methods run: r²SCAN) used 9.3 vCPU-minutes.", "Of these, the runs added for the analysis of the Fermi level (methods run: r²SCAN) used 8.3 vCPU-minutes.", "A calculation may also rest on runs that weren't added for it."]}}